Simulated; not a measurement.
{"formula": "Ce3CuGeS7", "space_group": "P6_3", "property": "surface energy and band edges", "of": {"face": "(1 0 -1 1)", "terminations": ["Ce (out of CeS), with GeS at 0.53 Å beneath it as cut", "S (out of CeS), with S at 0.34 Å beneath it as cut"]}, "method": {"name": "r²SCAN on a slab", "program": "dft"}, "notes": ["The cut shares one plane's atoms unevenly between the two sides, and a face that ends in a whole plane can have very different values.", "The cut breaks 11.9 Ce–S (2.85 to 3.22 Å) and 1.8 Ge–S (2.19 Å) bonds per nm², besides 0.9 Ce–Cu (3.22 Å) contacts, for the two new faces together.", "The slab's two sides differ, so its energy and stress are their means, and any pair of numbers is in the order of the terminations.", "The slab is bare and stoichiometric. A learned potential (PET-OMat) chose its cut.", "The remaining notes are on the crystal's structure and ground state.", "r²SCAN leaves the 4f electron of trivalent Ce at the Fermi level, which can make an insulator a metal. A partly filled 4f shell has several states in r²SCAN, and a calculation can end in one that is up to 0.1 eV per atom above the lowest.", "r²SCAN can choose the wrong magnetic order, or give one to a crystal that really has none."], "caution": "Some of these results are doubtful; see the notes after them.", "values": {"mean_surface_energy_J_per_m2": null, "ionisation_energy_eV": null, "electron_affinity_eV": null}, "structure": {"cell": {"a": 10.253, "c": 5.893}, "sites": [["Ce", "6c", 0.1285, 0.3569, 0], ["Cu", "2a", 0, 0, 0.032], ["Ge", "2b", "1/3", "2/3", 0.4169], ["S", "2b", "1/3", "2/3", 0.7883], ["S", "6c", 0.0896, 0.249, 0.5203], ["S", "6c", 0.1057, 0.5836, 0.2678]], "relaxed_in": "r²SCAN", "starting_structure": "a calculated one from the Materials Project", "slab": {"atoms": 120, "thickness_A": 24.5, "surface_cell": {"a": 10.25, "b": 11.83, "gamma": 64.3}}}, "ground_state": {"method": "r²SCAN", "program": "dft", "energy_above_hull_meV_per_atom": 0, "magnetic_order": "ferromagnetic", "kind_of_order_is_decided_in_this_method": false}, "notes_on_the_results": {"notes": ["Those differ slightly, which adds to the error of any difference between the runs, and can by itself fail a check.", "As cut, the slab has an electric field inside, from a polar cut or from charge that passes between its sides, and it wasn't relaxed. Another termination of this face needn't have one. Such a field tilts a slab's levels, and makes its energy depend on its thickness. So its figures are unreliable, and none is given as a value.", "The remaining notes are on the crystal's structure and ground state.", "The magnetic order is undecided, since the runs disagree on how the lowest states rank.", "Beside the open 4f shell of trivalent Ce, the gap in r²SCAN usually opens at the 4f levels, and one of this size was typically a third of HSE06's in our tests."], "on_the_method": {"known_error": "None applies, since it gives no value."}}, "run_times": {"this_property": ["The learned potential PET-OMat, first guess at the structure, which DFT may not use (24 atoms): 7 s on 4 vCPUs (Intel Xeon).", "The learned potential PET-OMat, screening and relaxations of candidate slabs, 5 runs: from 49 s (at most 96 atoms, 1 face) to 4.1 min (at most 96 atoms, 12 faces) on 16 vCPUs, summing to 9.8 min.", "r²SCAN single point, with its SCF unconverged, 2 runs (spin-polarised, cell with vacuum): 22 min (48 atoms, 15 k-points) and 55 min (72 atoms, 9 k-points) on 16 vCPUs (AMD EPYC).", "r²SCAN single point, unfinished, 2 runs (spin-polarised, cell with vacuum): 5.0 h (72 atoms, 9 k-points) and 5.0 h (144 atoms, 6 k-points) on 32 vCPUs (AMD EPYC).", "r²SCAN relaxation in a fixed cell, with its SCF unconverged, 2 runs (12 k-points, spin-polarised, cell with vacuum): 19 min (48 atoms) and 44 min (72 atoms) on 16 vCPUs (AMD EPYC).", "r²SCAN relaxation in a fixed cell (48 atoms, 12 k-points, spin-polarised, cell with vacuum, 6 steps): 1.8 h on 32 vCPUs (AMD EPYC).", "r²SCAN single point (48 atoms, 15 k-points, spin-polarised, cell with vacuum): 42 min on 32 vCPUs (AMD EPYC).", "r²SCAN single point (24 atoms, 60 k-points, spin-polarised): 19 min on 16 vCPUs (AMD EPYC).", "r²SCAN relaxation in a fixed cell, unfinished (72 atoms, 12 k-points, spin-polarised, cell with vacuum): 5.0 h on 32 vCPUs (AMD EPYC).", "r²SCAN single point, 7 runs (spin-polarised): from 2.9 min (24 atoms, 63 k-points) to 71 min (120 atoms, 9 k-points, cell with vacuum) on 16 vCPUs (AMD EPYC), summing to 3.5 h.", "r²SCAN single point, 3 runs (spin-polarised, cell with vacuum): from 63 min (144 atoms, 18 k-points) to 1.9 h (120 atoms, 30 k-points) on 32 vCPUs, summing to 4.1 h.", "r²SCAN single point with band energies (24 atoms, 45 k-points, bands at 1 k-point, spin-polarised): 7.8 min on 16 vCPUs (AMD EPYC).", "r²SCAN single point with band energies (24 atoms, 16 k-points, bands at 1 k-point, spin-polarised): 26 min on 4 vCPUs (AMD EPYC).", "HSE06 single point with band energies (24 atoms, 16 k-points, bands at 2 k-points, spin-polarised): 49 min on 16 vCPUs (AMD EPYC).", "Together these used 811 vCPU-hours.", "These runs were for 6 cuts of its faces together."]}}